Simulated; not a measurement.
{"formula": "C4H8Br2N4", "space_group": "P2_1/c", "property": "relaxed structure and formation energy", "method": {"name": "r²SCAN+rVV10", "program": "dft", "known_error": "On molecular and organic crystals with hydrogen in our tests, none with a Hubbard U, it put 14 formation energies 0.1 eV per atom below their measured enthalpies, and made volumes 5% too small, on average. Its competing phases and elements may have used any of our builds. Put on one zero, their energies agreed within 0.13 meV per atom in nine of ten, but about one magnetic run in fifty ended in another state."}, "notes": ["The hull is built from a list of measured and predicted phases of these elements, in the same method. Most of those were relaxed by a learned potential and then loosely by DFT, which in a few left the potential's cell as it was.", "The formation energy leaves out zero-point energy, which matters with so much hydrogen, and in our tests those of compounds rich in N–H bonds lay 0.06 to 0.19 eV per atom below their measured enthalpies.", "The cohesive energy is relative to free atoms, and not to free molecules.", "An organic compound can lie far above the hull and still keep, since its bonds change only over high barriers.", "The groups are judged by their atoms' distances, and leave out bonds to metals.", "A label such as C1 counts that element's sites, in the structure's order.", "The formation energy is relative to graphite, H₂ molecules, N₂ molecules and solid Br₂.", "Our list of phases has no other structure of this formula, so none was compared.", "In a crystal of molecules, the gap in r²SCAN+rVV10 was typically 35 to 45% narrower than by G₀W₀ in our tests."], "structure": {"cell": {"a": 11.517, "b": 5.485, "c": 15.235, "beta": 121.37}, "sites": [["C", "4e", 0.0012, 0.242, 0.1256], ["C", "4e", 0.1477, 0.1939, 0.2061], ["C", "4e", 0.3068, 0.0535, 0.6797], ["C", "4e", 0.3509, 0.174, 0.0974], ["H", "4e", 0.0287, 0.6679, 0.4496], ["H", "4e", 0.0666, 0.6765, 0.3497], ["H", "4e", 0.1607, 0.0016, 0.2282], ["H", "4e", 0.1818, 0.1963, 0.775], ["H", "4e", 0.3069, 0.6091, 0.2196], ["H", "4e", 0.3937, 0.0927, 0.0558], ["H", "4e", 0.4137, 0.6592, 0.0597], ["H", "4e", 0.4578, -0.0198, 0.3675], ["N", "4e", 0.24, 0.2427, 0.1698], ["N", "4e", 0.2666, 0.0689, 0.1189], ["N", "4e", 0.378, 0.0928, 0.6344], ["N", "4e", 0.4656, 0.5795, 0.1315], ["Br", "4e", 0.0381, 0.0931, 0.3974], ["Br", "4e", 0.3244, 0.6912, 0.3919]], "relaxed_in": "r²SCAN+rVV10", "before_relaxation": {"source": "a measured one from the Crystallography Open Database", "space_group": "P2_1/c", "cell": {"a": 11.531, "b": 5.54, "c": 15.41, "beta": 119.7}, "sites": [["C", "4e", 0.0057, 0.2357, 0.1294], ["C", "4e", 0.149, 0.1884, 0.2048], ["C", "4e", 0.3099, 0.0605, 0.6801], ["C", "4e", 0.338, 0.1916, 0.0837], ["H", "4e", 0.017, 0.673, 0.437], ["H", "4e", 0.059, 0.68, 0.352], ["H", "4e", 0.161, 0.031, 0.223], ["H", "4e", 0.182, 0.216, 0.766], ["H", "4e", 0.315, 0.571, 0.219], ["H", "4e", 0.372, 0.134, 0.045], ["H", "4e", 0.423, 0.659, 0.071], ["H", "4e", 0.476, 0.006, 0.373], ["N", "4e", 0.2393, 0.2433, 0.1661], ["N", "4e", 0.2558, 0.0829, 0.1054], ["N", "4e", 0.3738, 0.0878, 0.629], ["N", "4e", 0.4627, 0.5858, 0.128], ["Br", "4e", 0.0311, 0.0812, 0.3932], ["Br", "4e", 0.3251, 0.6905, 0.3897]]}}, "values": {"formation_energy_eV_per_atom": -0.071, "energy_above_hull_meV_per_atom": 334, "cohesive_energy_eV_per_atom": 4.05, "band_gap_eV": 3.91, "gap_is_direct": false, "least_direct_gap_eV": 3.96, "density_g_per_cm3": 2.2, "volume_Å3_per_atom": 11.41, "magnetic_order": "none", "covalent_groups_of_non_metals_per_formula_unit": {"C4H8BrN4": 1}, "dimensions_of_bonding": 0, "is_polar": false, "nearest_neighbours_Å": {"H–N": 1.03, "C–H": 1.08, "C–N": 1.31, "C–Br": 1.97, "H–Br": 2.35}, "neighbours": {"C1": "2 H at 1.09 Å (110° apart), 1 C at 1.51 Å and 1 Br at 1.97 Å (C–C–Br 112°)", "C2": "2 H at 1.09 Å (108° apart), 1 N at 1.46 Å and 1 C at 1.51 Å (N–C–C 113°)", "C3 and C4": "1 H at 1.08 Å and 2 N at 1.31 to 1.37 Å (N–C–N 106 to 110°)", "H1, H2, H3, H4, H5 and H6": "1 C at 1.08 to 1.09 Å", "H7 and H8": "1 N at 1.03 Å, facing 1 Br at 2.35 to 2.37 Å (N–H···Br 166 to 170°)", "N1 and N3": "2 C at 1.32 to 1.46 Å and 1 N at 1.36 to 1.40 Å", "N2": "1 C at 1.31 Å and 1 N at 1.36 Å (C–N–N 104°)", "N4": "2 H at 1.03 Å (105° apart) and 1 N at 1.40 Å", "Br1": "1 C at 1.97 Å", "Br2": "2 H at 2.35 and 2.37 Å (89° apart)"}, "lowest_mixture_of_other_formulas": [{"formula": "NH4Br", "space_group": "P-43m", "share_of_atoms": 0.667, "formation_energy_eV_per_atom": -0.6, "structure_is_from": "the Materials Project"}, {"formula": "C", "share_of_atoms": 0.222}, {"formula": "N2", "space_group": "P4_2/mnm", "share_of_atoms": 0.111, "formation_energy_eV_per_atom": -0.047, "structure_is_from": "the Materials Project"}], "energy_above_that_mixture_meV_per_atom": 334}, "measured": ["Measured at 173 K: a = 11.531 Å, b = 5.540 Å, c = 15.410 Å and β = 119.70° (Inorganic Chemistry, 2008; COD 4304548). The relaxed volume is 3.9% smaller. In the measured cell, the relaxed fractional coordinates put every atom but H within 0.22 Å of its measured place, and every H within 0.32 Å. A measured place of H is often rough, above all where it was found with X-rays, which hardly see H and put it too near the atom that it is bonded to.", "Measured: volume 11.88 Å³/atom (173 K, diffraction)."], "notes_on_the_results": {"notes": ["DFT reaches this structure both by itself and after a learned potential has taken the relaxation's first steps. No distortion of lower symmetry was looked for, except any that an order of spins or orbitals brings, so the crystal may be unstable against one.", "The strongest bonds, judged by their lengths, form separate C₄H₈N₄Br groups and single Br atoms, and the shortest contact between those is H–Br at 2.35 Å. Between atoms other than H it is N–N at 3.28 Å.", "No moments survive from a start with parallel spins.", "The band gap is indirect, from Γ to the zone-boundary point k = (0, 0.5, 0). The least direct gap lies at the zone-boundary point k = (0.5, 0.5, −0.5). Here k is in the reciprocal axes of the conventional cell."]}, "run_times": {"relaxation_and_ground_state": ["The learned potential PET-MAD, first guess at the structure, which DFT may not use (72 atoms): 29 s on 4 vCPUs (Intel Xeon).", "r²SCAN+rVV10 single point, 2 runs (72 atoms, 12 k-points, spin-polarised): 13 to 22 s each on 16 vCPUs.", "r²SCAN+rVV10 relaxation, 3 runs (72 atoms): from 24 s (48 k-points, 2 steps) to 83 s (12 k-points, 16 steps) on 16 vCPUs (Intel Xeon), summing to 2.6 min.", "r²SCAN+rVV10 single point with band energies, 3 runs (72 atoms, 12 k-points): from 14 s (bands at 10 k-points) to 59 s (bands at 28 k-points) on 16 vCPUs (Intel Xeon), summing to 1.7 min.", "Together these used 80 vCPU-minutes."]}}